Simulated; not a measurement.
{"formula": "SiC", "crystal": "4H-SiC", "space_group": "P6_3mc", "property": "how much a point defect lowers the lattice thermal conductivity", "of": {"defect": "Ge on Si's site", "site": "2b (0.3333, 0.6667, 0.25)", "charge": 0, "unpaired_electrons": 0, "guest's_distance_from_that_site_in_r²SCAN_Å": 0.0, "masses_amu": {"Ge": 72.6, "Si": 28.1}, "1e20_per_cm3_as_percent_of_the_atoms": 0.1}, "series": ["Defects on Si's site in 4H-SiC, at a charge of 0, as scatterers of heat", "Ge on Si's site in 4H-SiC, at each charge, as a scatterer of heat", "Ge on Si's site in different crystals, at a charge of 0, as a scatterer of heat"], "method": {"programs": "VASP 6.6.1 for the forces, phono3py 4.13 for three-phonon scattering and the Boltzmann equation, FourPhonon 1.3 for four-phonon scattering, and our own scripts for the sum over the three lowest branches, isotope scattering (by Tamura's formula), relaxations, force constants and T-matrix", "steps": ["The defect's spin and starting structure were taken from a separate search of ours in VASP, among several structures. By that search's energies in r²SCAN, set against HSE06's band edges, this is its stable charge for Fermi levels from 0 to 3.14 eV above the valence-band top, in a gap of 3.14 eV.", "It was relaxed in r²SCAN in supercells of 72 and 256 sites, and from r²SCAN's structure in HSE06 and in PBEsol in 72, each at that method's own lattice constants. Since one k-point can distort a defect in the small supercell, r²SCAN relaxed it there with 3 symmetric ones, and the force that one alone then leaves was taken out of the other two methods' relaxations. Its distances and stretching constants are given for the large supercell in r²SCAN, and for the small one in the other two.", "In each of those, force constants were calculated for the guest and its first neighbours, and for any far-moved or spin-bearing atoms and their neighbours, by moves of ±0.02 Å, with symmetry used for equivalent atoms. In r²SCAN's small supercell that was done for the nearest 17 atoms, out to about the second neighbours, and every method takes the outer ones' part from there. HSE06 and PBEsol take the change from the small supercell to the large one from r²SCAN. Further out, to about 8 Å, the change in the force constants comes from the defect's strain and the pure crystal's third-order constants.", "Each phonon's rate of scattering is the T-matrix's, which holds to all orders for one defect in an endless crystal (after Mingo and others, 2010). It's averaged over the defect's orientations, multiplied by the concentration, and added to the phonon's other rates. A rate that is given for a frequency is a weighted mean over the phonons within about 12% of it, each scaled to it as the fourth power (or within about 20% and as the square, for the pure crystal's). So near a sharp resonance it can be far from the rate at that very frequency. Mass and bonds interfere, so their separate parts don't add up to the whole. A resonance here is a frequency at which one scattering channel's phase shift rises through an odd multiple of π/2, where that channel scatters as strongly as it can. It may be sharp or very broad, and is counted only if the shift goes on by at least 0.1π before it falls back. The shifts are found with the crystal's spectrum smoothed over about 0.2% of its highest frequency, so a resonance that needs a sharper feature of that spectrum, such as a flat band's edge, isn't counted. In 200 tests on coarser grids of frequencies and wavevectors, 96% gave the same result within 3%. In the others the lowest resonance moved by up to 60%, or was found on only one grid.", "The pure crystal was relaxed in each method, at 0 K and with no thermal expansion. HSE06's was relaxed in r²SCAN with the hybrid's change in the forces and stress added, as found in a supercell of 72 atoms.", "Its harmonic force constants come from moving each atom by ±0.02 Å, in r²SCAN in a supercell of 256 atoms. HSE06's and PBEsol's are those, plus the method's own difference from r²SCAN in 72 atoms. Each supercell has one k-point, away from Γ, and a cutoff of 420 eV. The dipoles' long-range part has VASP's Born charges in PBEsol, and the electronic permittivity in r²SCAN from our DFT code. It's multiplied by 1.02 in HSE06 and 0.92 in PBEsol, as fitted to their distant force constants.", "Its third- and fourth-order constants were fitted to the forces in small, randomly shaken supercells, in r²SCAN and in PBEsol. HSE06 has no fit of its own. It takes r²SCAN's, with the third order multiplied by 1.03, the ratio of the two methods' cubic forces in one shaken supercell.", "The conductivity is the lattice's alone, with three-phonon, four-phonon and natural isotope scattering, and is a mean over directions unless one is named. Relaxation times were summed over a mesh of 3,703 wavevectors, except in the three lowest branches, which our own script summed over 6,000 distinct ones that crowd towards Γ. There the three- and four-phonon rates are interpolated, with the three-phonon ones near Γ calculated on meshes two and four times as fine. For longer waves than were calculated, both are taken to fall as the square of the frequency. What the full solution of the Boltzmann equation adds to the relaxation times' result was taken from a mesh of 1,125 wavevectors, and the tunnelling between branches was added."], "known_error": "This method missed our pass mark against measurements at 300 K. For 11 impurities that give few free carriers, r²SCAN's added thermal resistivity is typically off by a factor of 1.6, either way, where the mark was 1.5. The worst three are off by 2.5 to 3, and the conductivity itself typically by 22%. Of 21 pairs of their samples that differ clearly, 15 are in the right order. A twelfth impurity gave no result. The change in the force constants is cut off beyond the nearest atoms, in every method alike. Against r²SCAN's own forces for a frozen sound wave, on ten dopants, that put the bonds' part of the scattering off by about 10% in the middle of the acoustic band, and by a typical factor of 1.5 (2.7 at worst) at the lowest frequencies tested, either way. Against published calculations of 12 defects, r²SCAN's added resistivity is within 40% for nine. For three shallow dopants it's about two to four times smaller than theirs, which we haven't explained."}, "results": {"r²SCAN": {"mean_conductivity_at_300_K_W_per_m_K": {"pure": 412, "1e17 per cm³": 411, "1e18 per cm³": 403, "1e19 per cm³": 347, "1e20 per cm³": 210, "1e21 per cm³": 87.9}, "defects_per_cm3_that_lower_it_by": {"a tenth": 5.4e+18, "half": 1.1e+20}, "with_1e20_defects_per_cm3": {"fall_at_300_K_percent": 49, "added_thermal_resistivity_at_300_K_m_K_per_kW": 2.3, "conductivity_at_300_K_with_part_of_the_scattering_W_per_m_K": {"the change of mass alone": 216, "the change of the bonds alone": 395}, "other_conductivities_W_per_m_K": {"across c, at 300 K": {"pure": 438, "with_defects": 216}, "along c, at 300 K": {"pure": 361, "with_defects": 199}, "at 200 K": {"pure": 898, "with_defects": 365}, "at 400 K": {"pure": 260, "with_defects": 151}, "at 600 K": {"pure": 150, "with_defects": 101}, "with boundaries that limit free paths to 20 nm, at 300 K": {"pure": 32.1, "with_defects": 26.3}, "with boundaries that limit free paths to 100 nm, at 300 K": {"pure": 93.8, "with_defects": 57.7}, "with boundaries that limit free paths to 1000 nm, at 300 K": {"pure": 233, "with_defects": 108}}, "below_which_half_of_the_heat_is_carried_by_relaxation_times_at_300_K": {"frequency_THz": {"pure": 5.1}, "free_path_nm": {"pure": 700}}, "mean_scattering_rates_of_phonons_at_300_K_per_ns": {"2 THz": {"by_the_defects": 0.22, "by_their_mass_alone": 0.2, "by_their_bonds_alone": 0.0018, "in_the_pure_crystal": 1.9}, "3 THz": {"by_the_defects": 1.4, "by_their_mass_alone": 1.3, "by_their_bonds_alone": 0.011, "in_the_pure_crystal": 6.6}, "4 THz": {"by_the_defects": 7.1, "by_their_mass_alone": 5.7, "by_their_bonds_alone": 0.047, "in_the_pure_crystal": 6.6}, "6 THz": {"by_the_defects": 170, "by_their_mass_alone": 100, "by_their_bonds_alone": 0.47, "in_the_pure_crystal": 22}, "8 THz": {"by_the_defects": 110, "by_their_mass_alone": 120, "by_their_bonds_alone": 4.4, "in_the_pure_crystal": 30}, "12 THz": {"by_the_defects": 57, "by_their_mass_alone": 56, "by_their_bonds_alone": 5.9, "in_the_pure_crystal": 100}}}, "lowest_resonance": {"frequency_THz": 6.8}, "the_guest's_neighbours": [{"to": "4 C", "distance_Å": 1.96, "stretching_constant_eV_per_Å2": 10.7}], "Si's_neighbours_in_the_pure_crystal": [{"to": "4 C", "distance_Å": 1.89, "stretching_constant_eV_per_Å2": 10.0}], "principal_stiffnesses_against_moving_that_atom_alone_eV_per_Å2": {"Ge": [24.9, 25.7, 25.7], "Si in the pure crystal": [25.7, 26.5, 26.5]}}, "HSE06": {"mean_conductivity_at_300_K_W_per_m_K": {"pure": 454, "1e17 per cm³": 453, "1e18 per cm³": 442, "1e19 per cm³": 377, "1e20 per cm³": 223, "1e21 per cm³": 91.6}, "defects_per_cm3_that_lower_it_by": {"a tenth": 4.9e+18, "half": 9.5e+19}, "with_1e20_defects_per_cm3": {"fall_at_300_K_percent": 51, "added_thermal_resistivity_at_300_K_m_K_per_kW": 2.3, "conductivity_at_300_K_with_part_of_the_scattering_W_per_m_K": {"the change of mass alone": 230, "the change of the bonds alone": 435}, "other_conductivities_W_per_m_K": {"across c, at 300 K": {"pure": 482, "with_defects": 229}, "along c, at 300 K": {"pure": 396, "with_defects": 211}, "at 200 K": {"pure": 973, "with_defects": 380}, "at 400 K": {"pure": 287, "with_defects": 162}, "at 600 K": {"pure": 165, "with_defects": 108}, "with boundaries that limit free paths to 20 nm, at 300 K": {"pure": 33.0, "with_defects": 27.0}, "with boundaries that limit free paths to 100 nm, at 300 K": {"pure": 98.2, "with_defects": 60.0}, "with boundaries that limit free paths to 1000 nm, at 300 K": {"pure": 251, "with_defects": 113}}, "below_which_half_of_the_heat_is_carried_by_relaxation_times_at_300_K": {"frequency_THz": {"pure": 5.1}, "free_path_nm": {"pure": 820}}, "mean_scattering_rates_of_phonons_at_300_K_per_ns": {"2 THz": {"by_the_defects": 0.22, "by_their_mass_alone": 0.2, "by_their_bonds_alone": 0.0016, "in_the_pure_crystal": 1.8}, "3 THz": {"by_the_defects": 1.4, "by_their_mass_alone": 1.3, "by_their_bonds_alone": 0.011, "in_the_pure_crystal": 6.0}, "4 THz": {"by_the_defects": 7.1, "by_their_mass_alone": 5.7, "by_their_bonds_alone": 0.044, "in_the_pure_crystal": 5.9}, "6 THz": {"by_the_defects": 170, "by_their_mass_alone": 100, "by_their_bonds_alone": 0.45, "in_the_pure_crystal": 20}, "8 THz": {"by_the_defects": 110, "by_their_mass_alone": 120, "by_their_bonds_alone": 4.2, "in_the_pure_crystal": 30}, "12 THz": {"by_the_defects": 57, "by_their_mass_alone": 56, "by_their_bonds_alone": 5.4, "in_the_pure_crystal": 91}}}, "lowest_resonance": {"frequency_THz": 6.8}, "the_guest's_neighbours": [{"to": "3 C", "distance_Å": 1.95, "stretching_constant_eV_per_Å2": 11.4}, {"to": "1 C", "distance_Å": 1.96, "stretching_constant_eV_per_Å2": 10.7}], "Si's_neighbours_in_the_pure_crystal": [{"to": "4 C", "distance_Å": 1.88, "stretching_constant_eV_per_Å2": 10.5}], "principal_stiffnesses_against_moving_that_atom_alone_eV_per_Å2": {"Ge": [25.5, 26.3, 26.3], "Si in the pure crystal": [26.4, 27.1, 27.1]}}, "PBEsol": {"mean_conductivity_at_300_K_W_per_m_K": {"pure": 415, "1e17 per cm³": 414, "1e18 per cm³": 404, "1e19 per cm³": 345, "1e20 per cm³": 204, "1e21 per cm³": 84.5}, "defects_per_cm3_that_lower_it_by": {"a tenth": 4.9e+18, "half": 9.6e+19}, "with_1e20_defects_per_cm3": {"fall_at_300_K_percent": 51, "added_thermal_resistivity_at_300_K_m_K_per_kW": 2.5, "conductivity_at_300_K_with_part_of_the_scattering_W_per_m_K": {"the change of mass alone": 211, "the change of the bonds alone": 397}, "other_conductivities_W_per_m_K": {"across c, at 300 K": {"pure": 440, "with_defects": 210}, "along c, at 300 K": {"pure": 363, "with_defects": 194}, "at 200 K": {"pure": 888, "with_defects": 346}, "at 400 K": {"pure": 262, "with_defects": 148}, "at 600 K": {"pure": 151, "with_defects": 99.4}, "with boundaries that limit free paths to 20 nm, at 300 K": {"pure": 31.6, "with_defects": 25.9}, "with boundaries that limit free paths to 100 nm, at 300 K": {"pure": 92.0, "with_defects": 56.9}, "with boundaries that limit free paths to 1000 nm, at 300 K": {"pure": 230, "with_defects": 106}}, "below_which_half_of_the_heat_is_carried_by_relaxation_times_at_300_K": {"frequency_THz": {"pure": 4.9}, "free_path_nm": {"pure": 850}}, "mean_scattering_rates_of_phonons_at_300_K_per_ns": {"2 THz": {"by_the_defects": 0.26, "by_their_mass_alone": 0.24, "by_their_bonds_alone": 0.0022, "in_the_pure_crystal": 2.2}, "3 THz": {"by_the_defects": 1.8, "by_their_mass_alone": 1.5, "by_their_bonds_alone": 0.015, "in_the_pure_crystal": 6.0}, "4 THz": {"by_the_defects": 9.4, "by_their_mass_alone": 7.2, "by_their_bonds_alone": 0.062, "in_the_pure_crystal": 5.8}, "6 THz": {"by_the_defects": 220, "by_their_mass_alone": 140, "by_their_bonds_alone": 0.67, "in_the_pure_crystal": 23}, "8 THz": {"by_the_defects": 84, "by_their_mass_alone": 91, "by_their_bonds_alone": 6.8, "in_the_pure_crystal": 35}, "12 THz": {"by_the_defects": 52, "by_their_mass_alone": 51, "by_their_bonds_alone": 4.2, "in_the_pure_crystal": 100}}}, "lowest_resonance": {"frequency_THz": 6.4}, "the_guest's_neighbours": [{"to": "3 C", "distance_Å": 1.96, "stretching_constant_eV_per_Å2": 10.8}, {"to": "1 C", "distance_Å": 1.97, "stretching_constant_eV_per_Å2": 10.1}], "Si's_neighbours_in_the_pure_crystal": [{"to": "4 C", "distance_Å": 1.89, "stretching_constant_eV_per_Å2": 10.1}], "principal_stiffnesses_against_moving_that_atom_alone_eV_per_Å2": {"Ge": [23.6, 24.4, 24.4], "Si in the pure crystal": [24.6, 25.3, 25.3]}}}, "agreement": "At 300 K, 1e20 of these defects per cm³ lower the mean conductivity by 49% in r²SCAN, 51% in HSE06 and 51% in PBEsol. So the methods agree closely on the added resistivity, whose largest value is 1.09 times the smallest. Beside that of the Si that it replaces, the guest's mean stiffness is 3% lower in r²SCAN, 3% lower in HSE06 and 4% lower in PBEsol. In every method the change of mass alone scatters more than that of the bonds. The lowest resonance is at 6.8 THz in r²SCAN, 6.8 THz in HSE06 and 6.4 THz in PBEsol.", "structure": {"host": {"cell_in_Å": {"r²SCAN": {"a": 3.076, "c": 10.071}, "HSE06": {"a": 3.069, "c": 10.048}, "PBEsol": {"a": 3.079, "c": 10.08}}, "sites_in_r²SCAN": [["Si", "2a", 0.0, 0.0, 0.0], ["Si", "2b", 0.3333, 0.6667, 0.25], ["C", "2a", 0.0, 0.0, 0.1874], ["C", "2b", 0.3333, 0.6667, 0.4381]], "starting_structure": "a calculated one from the Alexandria database"}, "the_guest's_place_in_r²SCAN_as_fractions_of_the_cell": [0.333, 0.667, 0.25], "nearby_atoms_in_r²SCAN_in_Å_from_the_guest_with_x_along_a_and_y_in_the_plane_of_a_and_b": [["Ge", 0.0, 0.0, 0.0], ["C", 0.0, -1.85, -0.66], ["C", -1.6, 0.92, -0.66], ["C", 1.6, 0.92, -0.66], ["C", 0.0, 0.0, 1.97], ["Si", -1.55, 2.68, 0.0], ["Si", 1.54, -2.68, 0.0], ["Si", 3.09, 0.0, 0.0], ["Si", 1.55, 2.68, 0.0], ["Si", -3.09, 0.0, 0.0], ["Si", -1.54, -2.68, 0.0], ["Si", 0.0, -1.79, -2.53], ["Si", 0.0, -1.78, 2.53], ["Si", -1.55, 0.89, -2.53], ["Si", -1.54, 0.89, 2.53], ["Si", 1.55, 0.89, -2.53], ["Si", 1.55, 0.89, 2.53]]}, "notes": {"on all the methods": ["These values are for this defect alone, spread at random, with no clusters or precipitates. The higher concentrations may be far more than the crystal can dissolve.", "Spin–orbit coupling is left out.", "In r²SCAN, the added resistivity at 1e20 per cm³ changes by 2.5% without the finest mesh of wavevectors, by relaxation times, and by 0.12% if the second neighbours' own force constants come from the strain alone.", "The pure crystal's own force constants and scattering rates were calculated once beforehand, in 392 core-hours, which the runs below leave out."]}, "run_times": ["r²SCAN relaxation in VASP, 2 runs (72 to 256 atoms): 237 to 1,090 s each on 32 vCPUs (AMD EPYC).", "r²SCAN relaxation in VASP (72 atoms): 70 s on 16 vCPUs (AMD EPYC).", "r²SCAN force constants in VASP (72 atoms): 1,098 s on 16 vCPUs (AMD EPYC).", "the change in the force constants, and the supercell's stability, 4 runs: 2 to 3 s each on 4 vCPUs (AMD EPYC).", "r²SCAN force constants in VASP, 3 runs (256 atoms): 1,062 to 1,737 s each on 32 vCPUs (AMD EPYC, Intel Xeon).", "the T-matrix, and the Boltzmann equation in phono3py, 3 runs: 384 to 533 s each on 16 vCPUs (AMD EPYC).", "the scattering's phase shifts, for any resonances, 3 runs: 72 to 97 s each on 16 vCPUs (AMD EPYC).", "HSE06 relaxation in VASP (72 atoms): 232 s on 16 vCPUs (AMD EPYC).", "HSE06 force constants in VASP (72 atoms): 912 s on 16 vCPUs (Intel Xeon).", "PBEsol relaxation in VASP (72 atoms): 47 s on 16 vCPUs (AMD EPYC).", "PBEsol force constants in VASP (72 atoms): 352 s on 16 vCPUs (AMD EPYC)."]}